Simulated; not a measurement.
{"formula": "CdTe", "space_group": "F-43m", "property": "point defect", "of": {"defect": "Li on Cd's site"}, "method": {"name": "r²SCAN+rVV10 supercell at one k-point, searched from several starting structures in PBEsol, corrected for its size, and set against HSE06's band edges, with the energies of the states that are stable or nearly so from a larger supercell of 128 atoms", "program": "VASP 6.6.1, with our DFT code for the band edges and the permittivity, and pydefect 0.10.1 for the correction", "known_error": "Twenty-four acceptors' levels were 0.26 eV from measured ones on average, and mostly too deep; formation energies were 0.5 eV off for Schottky and Frenkel pairs, nearly all in halides, and a like calculation of neutral oxygen vacancies was 0.8 eV off; those tests had no larger supercell, with which 21 acceptors' error fell from 0.22 to 0.16 eV."}, "notes": ["Charges from +1 to −1 were calculated, in a supercell of 54 atoms whose images lie 13.8 Å apart. There, at one mean-value k-point, away from Γ, VASP relaxed eight defect structures with PBEsol, and then, with r²SCAN+rVV10, the best at each charge that the defect held. A relaxation stops, often at its first step in the second functional, once it is predicted to gain under 4 meV more in the first or 8 meV in the second, and that gain is counted. One that runs out of steps may have up to 50 meV left. The size correction (after Kumagai and Oba) uses a static permittivity of 10.5.", "Only the nearest neighbours are listed, so longer bonds may be left out.", "The remaining notes are on the crystal's structure and ground state.", "Without spin–orbit coupling, a narrow gap in r²SCAN+rVV10 of a compound of Sb, Te, Hg or Tl can be too wide as well as too narrow.", "With spin–orbit coupling a gap in r²SCAN+rVV10 is usually too narrow, so it needn't be nearer the real one than the gap without."], "structure": {"cell": {"a": 6.52}, "sites": [["Cd", "4a", 0, 0, 0], ["Te", "4c", 0.25, 0.25, 0.25]], "relaxed_in": "r²SCAN+rVV10", "starting_structure": "a measured one from the Crystallography Open Database"}, "values": {"host_band_gap_eV": 1.57, "stable_charges": [0, -1], "transition_levels": [{"charges": "0/-1", "above_valence_band_eV": 0.07, "below_conduction_band_eV": 1.5, "kind": "shallow acceptor"}], "formation_energy_with_fermi_level_at_valence_band_top_eV": {"+1": 1.3, "0": 0.9, "-1": 0.98}, "formation_energy_with_fermi_level_in_mid_gap_eV": 0.19, "growth_for_these_energies": {"favours_the_defect": "most", "chemical_potentials_from_elements_at_0_K_eV": {"Li": -1.77, "Cd": -1.03}, "in_equilibrium_with": ["elemental Te", "solid Li₂Te from the Materials Project"]}}, "measured": ["Measured on CdTe (F-43m): defect level above the valence band 0.058 eV (for Li, acceptor).", "Measured on CdTe (F-43m): defect level above the valence band 0.0578 eV (for Li, acceptor, substitutional, photoluminescence).", "Measured on CdTe (F-43m): defect level above the valence band 57.8 meV, or 0.0578 eV (for Li, acceptor).", "Measured on CdTe (F-43m): defect level above the valence band 57.8 meV, or 0.0578 eV (for Li, substitutional acceptor, photoluminescence).", "Measured on CdTe (F-43m): defect level above the valence band 57.8 meV, or 0.0578 eV (for Li, acceptor, substitutional, photoluminescence).", "Measured on CdTe (F-43m): defect level above the valence band 57.8 meV (for Li, substitutional acceptor, photoluminescence)."], "ground_state": {"method": "r²SCAN+rVV10", "program": "our DFT code", "energy_above_hull_meV_per_atom": 0, "magnetic_order": "none"}, "notes_on_the_results": {"notes": ["Aligned by the mean electrostatic potential, HSE06's valence-band top lies 0.22 eV below r²SCAN+rVV10's, and its conduction-band bottom 0.19 eV above r²SCAN+rVV10's, whose gap is 1.17 eV with the supercell's settings. These values leave out spin–orbit coupling, which narrows the ground state's gap by 0.26 eV. Unless it is said below, a deep level stays put while those edges move, so its depth changes by that edge's shift.", "With r²SCAN+rVV10, VASP also relaxed the states that are stable or nearly so in a larger supercell, of 128 atoms whose images lie 18.4 Å apart, and corrected them likewise. That changed their energies by 0.00 eV at −1. The results include those changes, while the structures and any other state's energy are the first cell's. Counting from the valence-band top, the first cell alone gave (0/−1) shallow, about 0.075 eV from the valence-band top by a hydrogen-like model.", "The level (0/−1) is shallow: no deeper state of its hole was found by a search that began in PBEsol, and a hydrogen-like model with a calculated band mass of 0.6 free-electron masses binds it by roughly 0.075 eV. No positive state was found to be stable in the gap (though the crossing (+1/−1) lies only 0.16 eV inside the valence band).", "At a charge of −1, it has 4 Te at 2.73 Å, where Cd had 4 Te at 2.82 Å.", "At a charge of +1 it or the atoms near it can rearrange, but the best such structure that was found misses being stable by 0.40 eV where it comes nearest: it has 4 Te at 2.63 to 2.79 Å, where Cd had 4 Te at 2.82 Å, and lies 0.6 Å off the site, and 2 Te atoms have moved 0.9 Å off their sites.", "With the Fermi level less than 0.60 eV below the conduction-band bottom its energy is below zero, so it would form until it had pushed the Fermi level back."]}, "run_times": {"this_property": ["Our DFT code, r²SCAN single point, 2 runs (2 atoms): 2 s (5×5×5 k-mesh) and 3 s (8×8×8 k-mesh) on 4 vCPUs (Intel Xeon 6975P-C).", "Our DFT code, r²SCAN single point with band energies, 3 runs (2 atoms): from 3 s (7×7×7 k-mesh, bands at 4 k-points) to 5 s (5×5×5 k-mesh, bands at 2 k-points) on 4 vCPUs, summing to 12 s.", "Our DFT code, HSE06 single point (2 atoms, 6×6×6 k-mesh): 4 s on 16 vCPUs (AMD EPYC).", "Our DFT code, r²SCAN DFPT Γ-point phonons, permittivity and Born charges with their ground state (2 atoms, 7×7×7 k-mesh, 10×10×10 k-mesh for the density and further k-points of its own for the field's response): 36 s on 4 vCPUs (AMD EPYC).", "pydefect, finite-size charge corrections, 8 runs: 2 s each on 4 vCPUs, summing to 16 s.", "Its runs, timed or not, include those on the perfect crystal, and any on an element, but not those behind its hull of competing phases."]}}